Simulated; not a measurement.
{"formula": "InAlF6", "space_group": "P-31c", "property": "effective masses", "method": {"name": "r²SCAN without spin–orbit coupling or phonons, as the bare bands' conductivity masses, averaged over each edge's carriers at 300 K", "program": "The DFT code and BoltzTraP2 26.3.1", "known_error": "We have no test on bands as narrow as its holes', whose masses depend strongly on the functional, and whose real carriers often hop as small polarons, while in our tests the electrons' masses of 12 semiconductors were 8% off HSE06's."}, "notes": ["A carrier's mass is the harmonic mean over directions.", "The distance to the next band is the least at one k-point, among the states within 0.1 eV of the edge.", "Coordinates of k are in the reciprocal axes of the conventional cell.", "The remaining notes are on the crystal's structure and ground state.", "The gap of a halide in r²SCAN is typically 25 to 35% too narrow, by our tests."], "caution": "The crystal's structure or ground state is in some doubt; see the notes after the results.", "structure": {"cell": {"a": 4.924, "c": 9.149}, "sites": [["In", "2c", "1/3", "2/3", 0.25], ["Al", "2b", 0, 0, 0], ["F", "12i", 0.0169, 0.3074, 0.1147]], "relaxed_in": "r²SCAN", "starting_structure": "a calculated one from the Alexandria database"}, "values": {"electron_mass_mₑ": 0.61, "electron_masses_by_direction_mₑ": {"in the ab plane": 0.63, "along c": 0.58}, "electron_density_of_states_mass_mₑ": 0.6, "effective_density_of_conduction_states_at_300_K_per_cm3": 1.2e+19, "conduction_bottom_at": "Γ", "distance_to_the_next_conduction_band_eV": 1.25, "hole_mass_mₑ": 11, "hole_masses_by_direction_mₑ": {"in the ab plane": 11, "along c": 11}, "hole_density_of_states_mass_mₑ": 12, "effective_density_of_valence_states_at_300_K_per_cm3": 9.9e+20, "valence_top_at": "near k = (0.67, −0.33, 0.09)", "distance_to_the_next_valence_band_eV": 0.0}, "ground_state": {"method": "r²SCAN", "program": "dft", "energy_above_hull_meV_per_atom": 10, "magnetic_order": "none"}, "notes_on_the_results": {"notes": ["The remaining notes are on the crystal's structure and ground state.", "Another structure of this formula, one from Alexandria in space group R-3, lies 10 meV per atom below the crystal."]}, "run_times": {"this_property": ["r²SCAN single point with band energies, 2 runs (16 atoms, 75 k-points): 10 s (bands at 44 k-points) and 11 s (bands at 50 k-points) on 4 vCPUs (AMD EPYC).", "r²SCAN single point with band energies, 3 runs (16 atoms, 75 k-points): from 7 s (bands at 199 k-points) to 17 s (bands at 320 k-points) on 16 vCPUs (AMD EPYC), summing to 37 s.", "BoltzTraP2, band interpolation and Boltzmann transport (16 atoms, 12 bands, 253 irreducible k-points): 7 s on 4 vCPUs (AMD EPYC).", "Together these used 12 vCPU-minutes."]}}